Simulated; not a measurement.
{"formula": "NaBa3TaS6", "space_group": "R-3c", "property": "refractive index and optical absorption", "method": {"name": "r²SCAN+rVV10 by independent particles, moved to HSE06's gap, without excitons, local fields, phonons or spin–orbit coupling", "program": "dft", "known_error": "In our tests on 54 crystals with direct gaps over 1.2 eV, it missed the refractive index measured below the gap by 3% on average, while Abbe numbers were about a quarter too high, and absorption near the edge was often only half the measured."}, "notes": ["The onsets share the error of HSE06's gap. In our tests on 150 semiconductors to which it gave 1 to 4 eV, HSE06 missed the measured gap by 0.3 eV on average, and was up to about 1 eV too narrow in ionic ones.", "The remaining notes are on the crystal's structure and ground state.", "The gap in r²SCAN+rVV10 is typically 20 to 30% too narrow, by our tests.", "With spin–orbit coupling a gap in r²SCAN+rVV10 is usually too narrow, so it needn't be nearer the real one than the gap without."], "caution": "Some of these results are doubtful; see the notes after them.", "structure": {"cell": {"a": 11.891, "c": 14.07}, "sites": [["Na", "6a", 0, 0, 0.25], ["Ba", "18e", 0.3702, 0, 0.25], ["Ta", "6b", 0, 0, 0], ["S", "36f", 0.0242, 0.1789, 0.397]], "relaxed_in": "r²SCAN+rVV10", "starting_structure": "a guess, made by putting other elements into another crystal's structure, and relaxing or resizing it with learned potentials"}, "values": {"refractive_index_at_long_wavelengths": 2.49, "electronic_permittivity": 6.2, "refractive_index_at_589_nm": 2.9, "refractive_index_at_589_nm_by_polarisation": {"across c": 2.94, "along c": 2.8}, "birefringence_at_long_wavelengths": 0.036, "birefringence_at_589_nm": 0.137, "abbe_number": null, "onset_of_direct_absorption_at_1_per_μm_eV": 2.23, "onset_above_band_gap_eV": 0.04, "onset_of_direct_absorption_at_10_per_μm_eV": 2.46, "direct_absorption_at_589_nm_per_μm": 0, "efficiency_of_an_ideal_solar_cell_0.5_μm_thick_by_direct_absorption_percent": 17.6}, "ground_state": {"method": "r²SCAN+rVV10", "program": "dft", "energy_above_hull_meV_per_atom": 0, "magnetic_order": "none"}, "notes_on_the_results": {"notes": ["Every transition is moved up by 0.54 eV, which makes the least direct gap 2.20 eV, as in HSE06. That is also its band gap, to within 0.02 eV.", "The transition across r²SCAN+rVV10's least direct gap, at Γ, is weak: its Kane energy 2|p|²/m is 0.38 eV, as a mean over polarisations (0.50 across c and 0.15 along c). Several states lie at each end, and the Kane energy is summed over those at one end. The first transition at that point whose mean Kane energy is 1 eV or more lies 0.77 eV higher.", "The polarisations' onsets lie close together: their spread, from where one reaches 1 per μm to where all do, is 0.05 eV.", "Up to 9 eV, the mean ε₂, smoothed by 0.1 eV, has peaks of 6.9 at 3.1 eV and 6.8 at 6.7 eV.", "The mean index rises by 0.3879 from 656 to 486 nm, for an Abbe number of 4.9, which doesn't count, since the crystal absorbs at or near those wavelengths.", "Sunlight (AM1.5G) offers 10.8 mA/cm² above the band gap of 2.19 eV, of which a film 500 nm thick on a mirror, with no reflection at its front, absorbs 10.1. With only the radiative loss of a perfect absorber with that gap, a film's efficiency would be 17.6%.", "Spin–orbit coupling, which is left out, narrows the least direct gap by 0.18 eV, and may move the onsets by as much. The absorption at 589 nm could then be much stronger."]}, "run_times": {"this_property": ["HSE06 single point with band energies (22 atoms, 3×3×3 k-mesh, bands at 3 k-points): 58 s on 16 vCPUs (Intel Xeon).", "r²SCAN+rVV10 single point with independent-particle optics (22 atoms, 32 k-points, 232 bands, k·p interpolation between the k-points): 2.1 min on 4 vCPUs (Intel Xeon).", "r²SCAN+rVV10 single point with independent-particle optics (22 atoms, 32 k-points, 1 k-point for the optics, 79 empty bands): 55 s on 4 vCPUs (Intel Xeon).", "Together these used 28 vCPU-minutes."]}}